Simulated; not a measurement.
{"formula": "Li2CdGeCl6", "space_group": "R3", "property": "relaxed structure and formation energy", "method": {"name": "r²SCAN", "program": "dft", "known_error": "On oxides and halides in our tests, it missed measured formation enthalpies by 0.07 eV per atom and volumes by 1% on average. Its competing phases and elements may have used any of our builds. Put on one zero, their energies agreed within 0.13 meV per atom in nine of ten, but about one magnetic run in fifty ended in another state."}, "notes": ["A learned potential took the relaxation's first steps, and DFT finished it. No distortion of lower symmetry was looked for, except any that an order of spins or orbitals brings, so the crystal may be unstable against one.", "The hull is built from a list of measured and predicted phases of these elements, in the same method. Most of those were relaxed by a learned potential and then loosely by DFT, which in a few left the potential's cell as it was.", "A label such as Li1 counts that element's sites, in the structure's order.", "The formation energy is relative to bcc Li, hcp Cd, diamond Ge and Cl₂ molecules.", "Our list of phases has no other structure of this formula, so none was compared.", "The gap of a halide in r²SCAN is typically 25 to 35% too narrow, by our tests."], "values": {"formation_energy_eV_per_atom": -1.471, "energy_above_hull_meV_per_atom": 46, "cohesive_energy_eV_per_atom": 3.06, "band_gap_eV": 3.48, "gap_is_direct": false, "least_direct_gap_eV": 3.7, "density_g_per_cm3": 3.1, "volume_Å3_per_atom": 22.06, "magnetic_order": "none", "dimensions_of_bonding": 3, "is_polar": true, "nearest_neighbours_Å": {"Li–Cl": 2.48, "Cd–Cl": 2.6, "Ge–Cl": 2.66}, "neighbours": {"Li1": "6 Cl (3 at 2.53 and 3 at 2.66 Å) [LiCl₆ octahedron, angles 83 to 97°]", "Li2": "6 Cl (3 at 2.48 and 3 at 2.71 Å) [LiCl₆ octahedron, angles 82 to 99°]", "Cd": "6 Cl (3 at 2.60 and 3 at 2.69 Å) [CdCl₆ octahedron, angles 82 to 100°]", "Ge": "6 Cl (3 at 2.66 and 3 at 2.69 Å) [GeCl₆ octahedron, angles 83 to 99°]", "Cl1": "2 Li at 2.53 and 2.71 Å, 1 Cd at 2.60 Å and 1 Ge at 2.69 Å", "Cl2": "2 Li at 2.48 and 2.66 Å, 1 Ge at 2.66 Å and 1 Cd at 2.69 Å"}, "shortest_distances_of_other_pairs_Å": {"Li–Cd": 3.48, "Li–Ge": 3.5}, "lowest_mixture_of_other_formulas": [{"formula": "Li2CdCl4", "space_group": "Imma", "share_of_atoms": 0.7, "formation_energy_eV_per_atom": -1.774, "structure_is_from": "the Materials Project"}, {"formula": "GeCl4", "space_group": "P2_1/c", "share_of_atoms": 0.25, "formation_energy_eV_per_atom": -1.099, "structure_is_from": "the Materials Project"}, {"formula": "Ge", "share_of_atoms": 0.05}], "energy_above_that_mixture_meV_per_atom": 46}, "structure": {"cell": {"a": 6.529, "c": 17.929}, "sites": [["Li", "3a", 0, 0, 0], ["Li", "3a", 0, 0, 0.4966], ["Cd", "3a", 0, 0, 0.1943], ["Ge", "3a", 0, 0, 0.6921], ["Cl", "9b", 0.0123, 0.3207, 0.5956], ["Cl", "9b", 0.0143, 0.6494, 0.7629]], "relaxed_in": "r²SCAN", "before_relaxation": {"source": "a calculated one from the Alexandria database", "space_group": "R3", "cell": {"a": 6.596, "c": 18.096}, "sites": [["Li", "3a", 0, 0, 0], ["Li", "3a", 0, 0, 0.4957], ["Cd", "3a", 0, 0, 0.194], ["Ge", "3a", 0, 0, 0.6913], ["Cl", "9b", 0.0121, 0.319, 0.5949], ["Cl", "9b", 0.0154, 0.651, 0.762]]}}, "notes_on_the_results": {"notes": ["Through its 6 Cl, Li1 shares a face with 1 Cd, edges with 3 Ge, and corners with 6 Li (Li–Cl–Li 135 to 136°) and 3 Cd. Through its 6 Cl, Li2 shares a face with 1 Ge, edges with 3 Cd, and corners with 6 Li (Li–Cl–Li 135 to 136°) and 3 Ge. Through its 6 Cl, Cd shares a face with 1 Li, edges with 3 Li, and corners with 3 Li and 6 Ge. Through its 6 Cl, Ge shares a face with 1 Li, edges with 3 Li, and corners with 3 Li and 6 Cd.", "No moments survive from a start with parallel spins.", "The band gap is indirect, from a point near k = (0, 0.38, 1.2) to the zone-boundary point k = (0.5, 0, 0.5). The least direct gap lies at the zone-boundary point k = (0.5, 0, 0.5). Here k is in the reciprocal axes of the conventional cell."]}, "run_times": {"relaxation_and_ground_state": ["The learned potential PET-MAD, first guess at the structure, which DFT may not use (10 atoms): 12 s on 4 vCPUs (AMD EPYC).", "r²SCAN single point, 2 runs (10 atoms): 18 s (50 k-points, spin-polarised) and 24 s (6×6×6 k-mesh) on 4 vCPUs (Intel Xeon).", "r²SCAN relaxation (10 atoms, 50 k-points, 5 steps): 19 s on 4 vCPUs (Intel Xeon).", "r²SCAN single point with band energies, 2 runs (10 atoms, 50 k-points): 21 s (bands at 45 k-points) and 32 s (bands at 69 k-points) on 4 vCPUs (Intel Xeon).", "Together these used 8.4 vCPU-minutes."]}}